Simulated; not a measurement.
{"formula": "CaCuF5", "space_group": "C2/c", "property": "effective masses", "method": {"name": "r²SCAN without spin–orbit coupling or phonons, as the bare bands' conductivity masses, averaged over each edge's carriers at 300 K", "program": "The DFT code and BoltzTraP2 26.3.1"}, "notes": ["A carrier's mass is the harmonic mean over directions.", "The distance to the next band is the least at one k-point, among the states within 0.1 eV of the edge.", "The moments are held in their order, which a real crystal may have lost at 300 K. Another order, even of nearly the same energy, can halve or double a heavy mass.", "Values are capped at 50 mₑ. A heavier mass is only rough, and the interpolation's noise can make it far too light.", "The remaining notes are on the crystal's structure and ground state.", "r²SCAN can choose the wrong magnetic order, or give one to a crystal that really has none."], "caution": "Some of these results are doubtful; see the notes after them.", "structure": {"cell": {"a": 8.902, "b": 6.374, "c": 7.491, "beta": 114.99}, "sites": [["Ca", "4e", 0, 0.454, 0.25], ["Cu", "4a", 0, 0, 0], ["F", "4e", 0, 0.0663, 0.25], ["F", "8f", 0.0132, 0.293, 0.9747], ["F", "8f", 0.2278, 0.0221, 0.6173]], "relaxed_in": "r²SCAN", "starting_structure": "a calculated one from the Materials Project"}, "values": {"electron_mass_mₑ": 4.8, "electron_masses_by_direction_mₑ": {"along c": 1.6, "normal to the bc plane": "over 50", "along b": "over 50"}, "electron_density_of_states_mass_mₑ": 12, "effective_density_of_conduction_states_at_300_K_per_cm3": 1e+21, "distance_to_the_next_conduction_band_of_its_spin_eV": 0.0, "hole_mass_mₑ": 3.4, "hole_masses_by_direction_mₑ": {"normal to the bc plane": 1.2, "along c": 21, "along b": 27}, "hole_density_of_states_mass_mₑ": 9.7, "effective_density_of_valence_states_at_300_K_per_cm3": 7.6e+20, "distance_to_the_next_valence_band_of_its_spin_eV": 0.04}, "ground_state": {"method": "r²SCAN", "program": "dft", "energy_above_hull_meV_per_atom": 9, "magnetic_order": "antiferromagnetic"}, "notes_on_the_results": {"notes": ["Electrons: 1.65 mₑ along c, 63 normal to the bc plane and 260 along b, with a harmonic mean of 4.79. Their density-of-states mass, with all bands and valleys, is 11.9 mₑ. At the edge's own wavevector, the next band of its spin lies 0.03 eV higher. Among the states within 0.1 eV of the edge, that vertical distance falls to zero.", "The gap of these bands, 1.42 eV, is well under HSE06's, 3.59, but HSE06 can overstate the gaps of such compounds, so either may be the nearer.", "The magnetic cell is twice as large as the crystal's primitive cell. That folds the bands, so the next band can be the same one, brought from another wavevector.", "A check of the slopes at some points suggests that the interpolation makes the holes about 7% too light.", "The remaining notes are on the crystal's structure and ground state.", "Without a U, the gap in r²SCAN of a compound with moments on an open d shell can be several times too narrow."], "on_the_method": {"known_error": "We have no test on magnets or on bands as narrow as its electrons' and holes', whose masses depend strongly on the functional, and whose real carriers often hop as small polarons."}}, "run_times": {"this_property": ["r²SCAN single point with band energies, 7 runs (28 atoms, 120 k-points, spin-polarised): from 63 s (bands at 160 k-points) to 85 s (bands at 293 k-points) on 16 vCPUs (AMD EPYC), summing to 8.8 min.", "BoltzTraP2, band interpolation and Boltzmann transport (28 atoms, 16 bands, 615 irreducible k-points): 14 s on 4 vCPUs (AMD EPYC).", "Together these used 2.4 vCPU-hours."]}}